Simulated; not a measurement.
{"formula": "BiMgTeO6", "space_group": "P-31c", "property": "Seebeck coefficient against doping and temperature", "of": {"carriers": "electrons"}, "method": {"name": "Boltzmann equation at a constant relaxation time, on HSE06's bands with spin–orbit coupling, as our own script fitted them to its levels and r²SCAN's", "program": "The DFT code and BoltzTraP2 26.3.1", "known_error": "In our tests on five undoped semimetals at 300 K, it had the wrong sign in two, and missed the measured coefficients by 8 to 79 μV/K, while it gave another, Fe₂VAl, a false gap of about 1 eV. In later tests with the DFT code on ScAs and WSi₂, whose bands overlap by over 1 eV, it had the right signs, and missed their small coefficients by up to 7 μV/K. Our only test on a doped crystal whose bands overlap by over 0.1 eV in r²SCAN was Cu₃SbSe₄, which is really a semiconductor, and there it missed measured coefficients by up to 370 μV/K."}, "notes": ["BoltzTraP2 interpolated the bands from 683 k-points that symmetry leaves distinct, and misses further points near the edges by about 12 meV.", "Each mass is that of one parabolic band with as many electrons and the same conductivity or Seebeck coefficient. Those are of the electrons alone, and count the undoped crystal's own among them.", "The values without an axis are for grains of all orientations side by side.", "While one sign of carrier conducts, the coefficient depends on how the relaxation time changes with energy, and not on its length. The second set of values has scattering in proportion to the density of states, which in doped crystals missed measurements by more, nearly always falling short, and sometimes had the wrong sign. Among undoped semimetals it had the measured sign in CoSi, NbP, NbAs, TaAs and ScAs, but on r²SCAN's bands not in Fe₂VAl.", "Doping only moves the Fermi level in the static crystal's bands, which is crude at 10²¹ per cm³. Phonon drag and polarons are left out, and whether the crystal can be so doped or so heated isn't calculated.", "The remaining notes are on the crystal's structure and ground state.", "By the formula's charges, its Bi or Te has a partly filled s shell, so in the real crystal those ions may split into two valences and open a gap. In our tests BaBiO₃, SrBiO₃ and BiO₂ were metals with one Bi site, but had gaps in lower forms with two."], "caution": "Some of these results are doubtful; see the notes after them.", "structure": {"cell": {"a": 5.231, "c": 9.376}, "sites": [["Bi", "2b", 0, 0, 0], ["Mg", "2c", "1/3", "2/3", 0.25], ["Te", "2d", "2/3", "1/3", 0.25], ["O", "12i", 0.0186, 0.3667, 0.6368]], "relaxed_in": "r²SCAN", "starting_structure": "a calculated one from the Alexandria database"}, "values": {"net_doping_per_cm3": [1e+18, 1e+19, 1e+20, 1e+21], "seebeck_coefficient_microvolt_per_K": {"300 K": [6, 5, 2, -26], "600 K": [5, 5, 4, -10], "900 K": [9, 9, 9, 4]}, "seebeck_coefficient_with_scattering_by_density_of_states_microvolt_per_K": {"300 K": [2, 2, -2, -24], "600 K": [8, 8, 6, -10], "900 K": [19, 19, 17, 8]}, "seebeck_coefficient_by_axis_microvolt_per_K": {"a": {"300 K": [-2, -3, -8, -33], "600 K": [2, 2, -1, -16], "900 K": [8, 8, 7, 1]}, "c": {"300 K": [14, 14, 12, -16], "600 K": [10, 9, 8, -3], "900 K": [11, 11, 11, 8]}}, "conductivity_over_relaxation_time_1e18_per_ohm_m_s": {"300 K": [110, 110, 110, 130], "600 K": [130, 130, 130, 130], "900 K": [140, 140, 140, 140]}, "conductivity_over_relaxation_time_by_axis_1e18_per_ohm_m_s": {"a": {"300 K": [84, 84, 84, 110], "600 K": [100, 100, 100, 110], "900 K": [110, 110, 110, 110]}, "c": {"300 K": [170, 170, 160, 170], "600 K": [180, 180, 180, 180], "900 K": [190, 190, 190, 190]}}, "undoped_seebeck_coefficient_microvolt_per_K": {"300 K": 6, "600 K": 6, "900 K": 9}, "undoped_seebeck_coefficient_with_scattering_by_density_of_states_microvolt_per_K": {"300 K": 2, "600 K": 8, "900 K": 19}, "undoped_seebeck_coefficient_by_axis_microvolt_per_K": {"a": {"300 K": -2, "600 K": 2, "900 K": 8}, "c": {"300 K": 14, "600 K": 10, "900 K": 11}}, "undoped_conductivity_over_relaxation_time_1e18_per_ohm_m_s": {"300 K": 110, "600 K": 130, "900 K": 140}, "undoped_conductivity_over_relaxation_time_by_axis_1e18_per_ohm_m_s": {"a": {"300 K": 84, "600 K": 100, "900 K": 110}, "c": {"300 K": 170, "600 K": 180, "900 K": 190}}, "undoped_carriers_of_each_sign_per_cm3": {"300 K": 4.6e+20, "600 K": 7e+20, "900 K": 9.6e+20}, "fermi_level_above_the_conduction_band_bottom_eV": {"300 K": [0.31, 0.31, 0.31, 0.37], "600 K": [0.31, 0.31, 0.31, 0.37], "900 K": [0.31, 0.31, 0.31, 0.37]}, "conductivity_mass_in_electron_masses": {"300 K": [0.22, 0.22, 0.22, 0.27], "600 K": [0.29, 0.29, 0.29, 0.35], "900 K": [0.38, 0.38, 0.39, 0.45]}, "seebeck_mass_in_electron_masses": {"300 K": [1.9, 1.9, 1.9, 1.9], "600 K": [1.6, 1.6, 1.6, 1.4], "900 K": [1.3, 1.3, 1.3, 1.1]}, "highest_power_factor_over_relaxation_time_1e10_W_per_m_K2_s": {"300 K": 8.4, "600 K": 1.4}, "doping_at_that_power_factor_per_cm3": {"300 K": 1e+21, "600 K": 1e+21}, "seebeck_coefficient_at_that_power_factor_microvolt_per_K": {"300 K": -26, "600 K": -10}, "overlap_of_these_bands_eV": 0.37}, "ground_state": {"method": "r²SCAN", "program": "dft", "energy_above_hull_meV_per_atom": 57, "magnetic_order": "none"}, "notes_on_the_results": {"notes": ["The bands are r²SCAN's, corrected by a fit to HSE06's own levels at 38 k-points. Near the edges the fit misses a point that is left out of it by about 3 meV, on average.", "The bands have an overlap of 0.37 eV, against an overlap of 0.30 eV in r²SCAN with spin–orbit coupling. A narrow gap or an overlap can change much with the method, and these results with it.", "Within 0.3 eV of their bottom, the conduction bands have minima at A (one valley), at a point near k = (0.18, 0.18, 0.17) (6 valleys, 0.25 eV higher) and at L (3 valleys, 0.26 eV higher). Here k is in the reciprocal axes of the conventional cell. Valleys with a barrier of under 15 meV between them count as one.", "If the real crystal has a gap, even HSE06 may leave it too narrow or closed, since the structure was relaxed without one, which can move the bonds that set it.", "The undoped crystal's own electrons and holes change the coefficient by 10 μV/K or more up to 10²¹ per cm³ at 300 K, up to 10²¹ at 600 K and up to 10²¹ at 900 K, and the second set's often at heavier doping and lower temperature too. Those values, of which some even have their sign reversed, hang on the overlap, and on giving electrons and holes the same relaxation time.", "The undoped values hang on the overlap, and the coefficient above all on the assumption that electrons and holes have the same relaxation time.", "The highest power factor is sought among the dopings of 10¹⁷ to 10²¹ per cm³ that give the coefficient the carriers' own sign, and leave the Fermi level within 0.5 eV of the overlap. At 300 and 600 K it is still rising at one of those limits. At 900 K there is no such doping. At 300 and 600 K its coefficient is under 100 μV/K in size, so the carriers' own conduction of heat would leave a poor thermoelectric."]}, "run_times": {"this_property": ["r²SCAN+SOC single point with band energies, 11 runs (18 atoms, 320 k-points): from 35 s (bands at 8 k-points) to 87 s (bands at 87 k-points) on 16 vCPUs (Intel Xeon), summing to 11 min.", "Gaussian-process model of a hybrid's correction to the bands, 3 runs: 2 s each on 4 vCPUs (AMD EPYC), summing to 6 s.", "HSE06+SOC single point with band energies, 4 runs (18 atoms, 32 k-points, light settings): from 2.5 min (bands at 6 k-points) to 4.3 min (bands at 9 k-points) on 32 vCPUs (Intel Xeon), summing to 13 min.", "BoltzTraP2, band interpolation and Boltzmann transport (18 atoms, 3 bands, 683 irreducible k-points): 17 s on 4 vCPUs (AMD EPYC).", "BoltzTraP2, band interpolation and search for valleys (18 atoms, 3 bands, 683 irreducible k-points): 16 s on 4 vCPUs (AMD EPYC).", "Together these used 9.8 vCPU-hours."]}}